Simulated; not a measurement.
{"formula": "GeO2", "space_group": "C2", "property": "electric field gradients and quadrupole couplings", "method": {"name": "r²SCAN", "program": "dft", "known_error": "In our tests on 74 crystals, 83 quadrupole couplings of various elements lay typically 10% from the measured ones, and within 25% four times in five, though small ones can be far off."}, "notes": ["The gradients are for atoms at rest. Vzz is the tensor's principal value of largest size. A coupling is the size of eQVzz/h, for the isotope's tabulated quadrupole moment Q (Stone, IAEA, INDC(NDS)-0833, 2021). A site's number counts its element's sites in the structure's order.", "The remaining notes are on the crystal's structure and ground state.", "The gap in r²SCAN is typically 20 to 30% too narrow, by our tests."], "caution": "Some of these results are doubtful; see the notes after them.", "values": {"sites": {"Ge1": {"Vzz_1e21_V_per_m2": 3.65, "asymmetry": 0.87, "isotope": "73Ge", "quadrupole_coupling_size_MHz": 17.3, "highest_NQR_line_MHz": 2.7}, "Ge2": {"Vzz_1e21_V_per_m2": -2.82, "asymmetry": 0.77, "isotope": "73Ge", "quadrupole_coupling_size_MHz": 13.3, "highest_NQR_line_MHz": 2.11}, "O1": {"Vzz_1e21_V_per_m2": 13.1, "asymmetry": 0.42, "Vzz_axis": "at 22° to its shortest bond (to Ge)", "isotope": "17O", "quadrupole_coupling_size_MHz": 8.11, "highest_NQR_line_MHz": 2.36}, "O2": {"Vzz_1e21_V_per_m2": 10.6, "asymmetry": 0.86, "Vzz_axis": "at 33° to its shortest bond (to Ge)", "isotope": "17O", "quadrupole_coupling_size_MHz": 6.58, "highest_NQR_line_MHz": 1.78}, "O3": {"Vzz_1e21_V_per_m2": 12.5, "asymmetry": 0.57, "Vzz_axis": "at 25° to its shortest bond (to Ge)", "isotope": "17O", "quadrupole_coupling_size_MHz": 7.71, "highest_NQR_line_MHz": 2.19}, "O4": {"Vzz_1e21_V_per_m2": 12.8, "asymmetry": 0.59, "Vzz_axis": "at 25° to its shortest bond (to Ge)", "isotope": "17O", "quadrupole_coupling_size_MHz": 7.9, "highest_NQR_line_MHz": 2.24}, "O5": {"Vzz_1e21_V_per_m2": 12.0, "asymmetry": 0.63, "Vzz_axis": "at 26° to its shortest bond (to Ge)", "isotope": "17O", "quadrupole_coupling_size_MHz": 7.46, "highest_NQR_line_MHz": 2.1}}}, "structure": {"cell": {"a": 7.479, "b": 8.606, "c": 7.035, "beta": 116.17}, "sites": [["Ge", "4c", 0.1035, 0, 0.3628], ["Ge", "4c", 0.2019, 0.6803, 0.2177], ["O", "2a", 0, 0.6043, 0], ["O", "2b", 0, 0.889, 0.5], ["O", "4c", 0.0788, 0.132, 0.8012], ["O", "4c", 0.188, 0.8836, 0.2187], ["O", "4c", 0.1976, 0.6047, 0.4466]], "relaxed_in": "r²SCAN", "starting_structure": "a calculated one from the Alexandria database"}, "ground_state": {"method": "r²SCAN", "program": "dft", "energy_above_hull_meV_per_atom": 130, "magnetic_order": "none"}, "notes_on_the_results": {"notes": ["By Löwdin's projections, O1's p orbital along the axis of Vzz holds 1.48 electrons, and the two across it 1.80 each on average; O3's p orbital along the axis of Vzz holds 1.48 electrons, and the two across it 1.79 each on average; O4's p orbital along the axis of Vzz holds 1.48 electrons, and the two across it 1.79 each on average. These counts move charge from anions to cations, so they compare only between sites with like neighbours, and to about 0.03 electron. In our tests such counts followed large changes of a gradient, but not always those of about 10%.", "Where the asymmetry is near 1, Vzz's sign and axis say little.", "The remaining notes are on the crystal's structure and ground state.", "The crystal lies 130 meV per atom above another structure of this formula, one from the Materials Project in space group P4_2/mnm."]}, "run_times": {"this_property": ["r²SCAN single point with electric field gradients (12 atoms, 180 k-points): 22 s on 4 vCPUs (Intel Xeon).", "r²SCAN single point (12 atoms, 180 k-points): 34 s on 4 vCPUs (Intel Xeon).", "Together these used 3.7 vCPU-minutes."]}}